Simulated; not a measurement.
{"step": "CH3O* → CH3* + O*", "face": "NiAl(110)", "about": "Part of a network of reactions for the thermal atomic layer deposition of NiAl on itself. The slab was cut from the crystal at rev-vdW-DF2's lattice (a = 2.881 Å), and is 6.2 Å thick, with its lowest 50% of atoms held and Al and Ni outermost. In rev-vdW-DF2 it had the lowest surface energy of 8 endings of 5 low-index faces that aren't polar, each in its smallest cell, at chemical potentials midway between those of the film's equilibria with its two neighbouring solids. In rev-vdW-DF2's tests of this slab with Cl, CO and an adatom, a finer k-mesh than the energies' moved an energy of adsorption by up to 0.02 eV (1.2%), a wider cell (where the site was the same) by 0.01 eV (1.1%), and more held layers by 0.04 eV (2.9%), where the percentages are of those energies' mean size.", "method": "Plane-wave PAW DFT in our DFT code. rev-vdW-DF2 made the structures and vibrations, from starts that learned potentials proposed, and r²SCAN+rVV10, optB88-vdW and RPBE are single points on those structures. optB88-vdW is close kin to rev-vdW-DF2, so their agreement shows little, and RPBE has no dispersion, so it binds large fragments too weakly. A star marks what is adsorbed. Each fragment is alone in its cell on a clean face, where a film that grows is crowded and rough. Energies are electronic, with no zero-point energy unless they say so. The slab is Al32Ni32, with its lowest 32 atoms held, in a cell of 0.94 nm² by 22.5 Å, with a dipole correction. Its k-mesh is 2×2 shifted for structures and 3×3 for energies, which are extrapolated from a Gaussian smearing of 0.2 eV. Each energy had a search for lower electronic states. rev-vdW-DF2's also tested for a magnet, and the other methods have spin only where it found one. Wavenumbers are with the slab held still, so by the reduced mass the stretch of a bond to one of its atoms is too low, by up to about half where that atom is much the lighter. Reactants and products are each at their lowest found, and apart, from runs that aren't among those timed here. Atoms count as bonded within 1.22 times the sum of their covalent radii plus 0.1 Å, and hollows of different stacking aren't told apart.", "search": "The learned potential PET-MAD began 18 scans and 40 guesses with the bonds half made, and refined the lowest, which it also tried at 24 other places. Another learned potential climbed from 32 copies of the lowest tops. DFT tried 4 of the lowest paths, and a lower one may exist. Moves between sites and conformers are taken to be faster than the step. One calculator jumped between all these structures, which is the likely cause of any warning on its trajectory's energy.", "known_errors": ["Against 15 barriers of small molecules on Ru, Rh, Ir and NiAl, derived from measurements (three are those of functionals that match molecular beams, one of them RPBE), the mean absolute error was 0.41 eV (46% of the mean size) in rev-vdW-DF2, 0.50 (55%) in r²SCAN+rVV10, 0.35 (39%) in optB88-vdW and 0.16 (18%) in RPBE. On average rev-vdW-DF2 put the 7 from the gas 0.56 eV (77%) too low, the 5 splittings on the surface 0.29 eV (31%) too low and the 3 recombinations 0.28 eV (22%) too high. In rev-vdW-DF2, 29 differences between them of over 0.2 eV (0.87 on average) were 58% off, and 86% had the right sign. So rev-vdW-DF2 missed our pass mark (0.2 eV and 25%, with differences under 50% off and 85% right in sign). RPBE met it. Trends between faces are barely tested. No measured case had a halogen, a precursor or a large ligand, or was on Mo or a silicide.", "A random 162 steps were searched again on PET-MAD alone, about three times as hard and from another seed. In rev-vdW-DF2 its top was over 0.1 eV lower (about 14% of a typical barrier) in 24, and that much higher in 11. Only 10 of the lower ones were converged saddles that lead to the products, and those were at most 0.5 eV lower.", "As a test of the program alone, VASP made r²SCAN+rVV10 single points on the same structures for 1099 steps of smaller fragments without spin. Its barriers differed from our DFT code's by a mean 0.004 eV (0.6% of their mean size), and by at most 0.03."], "outcome": "The top is a saddle that was converged on DFT's forces, with a negative curvature along its mode. DFT relaxations from its two sides gave the structures before and after it. Those could stop at 0.05 eV/Å, so either may be a shelf and no true minimum.", "top_above_the_reactants_eV": {"rev-vdW-DF2": 1.46, "r²SCAN+rVV10": 1.56, "optB88-vdW": 1.43, "RPBE": 1.5, "range": "0.13 eV, 9% of their mean size (0.13 eV without RPBE)"}, "reaction_energy_eV": {"rev-vdW-DF2": -0.23, "r²SCAN+rVV10": -0.4, "optB88-vdW": -0.22, "RPBE": -0.08, "range": "0.32 eV, 138% of their mean size (0.18 eV without RPBE)", "signs": "agree"}, "rates": {"about": "By transition-state theory, at kT/h over the highest in free energy of the top and the two sides, with no tunnelling, diffusion or count of equivalent paths. Where two fragments meet, a constant is per site, and is to be multiplied by both coverages. The adsorbate's atoms vibrate harmonically on a rigid slab, with imaginary modes and those under 50 cm⁻¹ raised to that, which understates the entropy of what is loosely bound.", "°C": [200, 300, 400], "forward": {"rev-vdW-DF2_zero_point_change_to_the_top_eV": -0.11, "rev-vdW-DF2_prefactor_over_the_top_at_300_°C_per_s": "5.9e+12", "log10_rate_constant_per_s": {"rev-vdW-DF2": [-1.7, 0.9, 2.7], "r²SCAN+rVV10": [-2.8, 0.0, 2.0], "optB88-vdW": [-1.4, 1.2, 3.0], "RPBE": [-2.1, 0.6, 2.4], "range": [1.4, 1.2, 1.0], "range_without_RPBE": [1.4, 1.2, 1.0]}}, "backward": {"rev-vdW-DF2_zero_point_change_to_the_top_eV": 0.0, "rev-vdW-DF2_prefactor_over_the_top_at_300_°C_per_s": "3.2e+13", "log10_rate_constant_per_s": {"rev-vdW-DF2": [-4.6, -1.4, 0.9], "r²SCAN+rVV10": [-7.5, -3.8, -1.2], "optB88-vdW": [-4.1, -1.0, 1.2], "RPBE": [-3.4, -0.4, 1.7], "range": [4.1, 3.4, 2.9], "range_without_RPBE": [3.4, 2.8, 2.4]}}}, "in_rev-vdW-DF2": {"apart": {"CH3O*": "O to 2 Al and 1 Ni", "CH3*": "C to 1 Al and 2 Ni", "O*": "O to 2 Al and 1 Ni"}, "along_the_path": {"before": {"eV_against_the_top_on_the_structures_mesh": -1.38, "parting_C1–O5_Å": 1.45, "bonded": "O to 2 Al"}, "top": {"eV_against_the_top_on_the_structures_mesh": 0.0, "parting_C1–O5_Å": 1.98, "bonded": "O to 2 Al and 1 Ni"}, "after": {"eV_against_the_top_on_the_structures_mesh": -1.68, "parting_C1–O5_Å": 2.98, "bonded": "C to 1 Al and 1 Ni; O to 2 Al and 1 Ni"}}, "at_the_top": {"bonds_to_the_slab_Å": {"O5–Al(s)": [1.86, 1.86], "O5–Ni(s)": [2.12]}, "own_bonds_Å": {"C1–H2": 1.09, "C1–H3": 1.09, "C1–H4": 1.09}, "bader_charge_e": -1.21, "bader_charges_e": {"C1": 0.01, "H2": 0.06, "H3": 0.06, "H4": 0.04, "O5": -1.39}, "work_function_eV": {"clean": 4.89, "with_it": 4.42}, "d_band_centre_of_the_bonded_atoms_when_clean_eV": -1.53, "largest_move_of_a_slab_atom_Å": 0.32, "wavenumbers_cm-1": "563i 98 160 167 196 323 457 614 797 1059 1361 1367 2975 3110 3168", "structure_Å": "C1 0.00 0.00 2.44; H2 -0.84 -0.54 2.86; H3 0.22 0.97 2.87; H4 0.89 -0.62 2.26; O5 -1.18 0.84 1.09; Al(s) -2.36 -0.12 0.02; Al(s) -0.67 2.27 0.02; Ni(s) 0.33 -0.23 0.06"}}, "run_times": ["a search for a fragment's poses with the learned potential PET-MAD (69 atoms): 92 s on 16 vCPUs (AMD EPYC).", "a search for a step's saddles with the learned potential PET-MAD (69 atoms): 970 s on 16 vCPUs (AMD EPYC).", "rev-vdW-DF2 search for a saddle and its ends in our DFT code, with the learned potential PET-MAD choosing the steps, 2 runs (69 atoms): 397 to 473 s each on 16 vCPUs (AMD EPYC).", "rev-vdW-DF2 relaxation of a slab in our DFT code (64 atoms): 23 s on 16 vCPUs (AMD EPYC).", "rev-vdW-DF2 single point on a slab in our DFT code, with a search for lower electronic states, 3 runs (64 to 69 atoms): 11 to 148 s each on 16 vCPUs (AMD EPYC).", "r²SCAN+rVV10 single point on a slab in our DFT code, with a search for lower electronic states, 2 runs (64 to 69 atoms): 71 to 105 s each on 16 vCPUs (AMD EPYC).", "optB88-vdW single point on a slab in our DFT code, with a search for lower electronic states, 2 runs (64 to 69 atoms): 18 to 40 s each on 16 vCPUs (AMD EPYC).", "RPBE single point on a slab in our DFT code, with a search for lower electronic states, 2 runs (64 to 69 atoms): 17 to 39 s each on 16 vCPUs (AMD EPYC).", "searches for saddles and their ends with a learned potential, and not DFT (69 atoms): 6 s on one shared H100.", "rev-vdW-DF2 force constants of an adsorbate by finite differences in our DFT code (69 atoms): 386 s on 16 vCPUs (AMD EPYC)."]}